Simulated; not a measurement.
{"subject": "A step of wet etching: the Si–H bond of SiH(SiH₃)(OH)–H, attacked in water by HO₂⁻, as an oxidant, with 3 further water molecules", "context": "The cluster is a free molecule that stands for one site of silicon, with no lattice to hold it. The etchant is met in the SC-1 clean. Clusters and etchants are crossed systematically, so this needn't be a workable etch, and one step's rate isn't a film's etch rate.", "cluster_smiles": "O[SiH:1]([SiH3])[H:2]", "etchant_smiles": "[O-:3][OH:4]", "numbered_atoms": "1 is the centre, 2 leaves it, and 3 or an atom like it attacks, and parts from 4. Protons on N, O, S and halogens are free to move, so the names are of the starting forms.", "total_charge": -1, "method": {"search": "A learned potential (OrbMol-v2), with a correction for the solvent that we fitted to DFT, searched at random for the complexes, intermediates and saddles, with protons passing directly or by way of the other molecules. It kept only paths on which the named etchant breaks the named bond, though a water may bind the centre too, and which leave the cluster's other bonds whole. So an attack by another of the molecules, on another bond or on a capping group may be faster. Most of that search ran on a quicker network that we taught to copy the potential, which then refined the lowest. All structures are closed shells, so no path by way of radicals, or of the solid's own electrons and holes, was searched.", "structures_and_vibrations": "B3LYP-D4 in PySCF, in a C-PCM continuum of water with SMD's radii (but at least 2 Å for metals), then converged the lowest candidates, followed each saddle downhill to both its ends by relaxations in short steps, and gave the vibrations, by differences of its forces. Its basis is def2-SVP on H to F, and def2-TZVP on heavier atoms without the main groups' f functions, with diffuse functions on N, chalcogens and halogens. Every structure, vibration and energy here is from DFT or beyond. ", "energies": "Final energies are single points by PySCF, in the def2-TZVPD basis with density fitting, in SMD's continuum of water at 25 °C, with SMD18's radii for Br and I and at least 2 Å for each metal. Elements past Kr have def2's scalar-relativistic core potentials, and there is no other relativity, no spin–orbit coupling and no counterpoise correction. The second continuum is C-PCM, with 1.2 times the van der Waals radii (1.32 Å for H, and at least 2.4 Å for metals) and no surface tensions. The values in a vacuum are on the same structures. There most ions with two or more negative charges don't bind their last electrons, which only the basis holds in. CCSD(T) is a composite estimate of its basis limit in a vacuum, with ωB97M-V's solvation energy added: Hartree–Fock in quadruple zeta, MP2's correlation extrapolated from triple and quadruple zeta (both by PySCF), and Psi4's DLPNO-CCSD(T) less its local MP2 in triple zeta, with its normal cut-offs, but for a tight one on pairs and looser ones on triples. The bases are jun-cc-pV(n+d)Z for H, B to F and Al to Cl, cc-pwCVnZ for the d block, and aug-cc-pwCVnZ less its highest diffuse shell for the heavier p block, with core potentials from Cu on. The d block's outer cores and the heavier p block's d shells are correlated, and other cores are frozen. On 14 small reactions of ours, the local approximation was 0.014 eV (0.6% of their mean size) from canonical CCSD(T) on average, and at most 0.04 eV (3%), and bound every complex a little too weakly.", "charges_and_bond_orders": "Charges, Wiberg's bond orders (both in intrinsic atomic orbitals) and frontier levels are ωB97M-V's in SMD. Atoms are numbered by their lines in that point's own structure, and angles are in degrees.", "free_energies": "A free energy adds to each method's energy the zero-point and thermal terms of a rigid rotor and harmonic oscillator, with Grimme's free-rotor entropy for soft modes, at 1 mol/L. Each state is the lowest arrangement that was found for it, with no symmetry number or entropy of conformers, so values are for one bond. Changes of conformer and of hydrogen bonds, the moves of protons away from an intermediate's centre or within the reactants' and products' complexes, and a metal's uptake of water are all taken to be fast.", "barriers_and_rates": "The barrier is the largest rise in free energy along the path, from the separate reactants, their complex, or any intermediate that is reached before that rise's top. B3LYP-D4, with estimated thermal terms, judges which minima off the path are so reached. But where such a minimum seemed deep enough to raise the barrier, and its way in lay within about 30 kJ/mol of that top, ωB97M-V at 25 °C settles it for all methods. Every method's barrier is along the path that is lowest by ωB97M-V, which needn't be its own lowest. Rates are Eyring's, with no tunnelling or recrossing. The continuum is that of pure water at 25 °C at every temperature, which is a rough stand-in for a hot or concentrated bath, and its own entropy is counted in the energy. Bringing molecules together costs a gas's entropy here, so a barrier from the separate reactants probably grows too fast with temperature, by roughly 15 kJ/mol in 100 K, and these rates give no reliable activation energy."}, "known_errors": "These calculations missed their check against measurements, in every method. On 31 measured rates of molecules in water, ωB97M-V's barriers are 13 kJ/mol (17%) off on average, which is over a hundredfold in rate. It orders 49 of 53 clearly different pairs of molecules' rates rightly, but its differences are about as far off as the measured ones are large. Against 19 etch rates of Si, Ge and their compounds, each taken as one site's barrier, it's 27 kJ/mol (30%) off, and orders only 16 of 21 clear pairs rightly, so it doesn't predict selectivities. Its 22 activation energies are 30 kJ/mol (51%) too low on average. No molecule tested an oxidation, fluoride's attack on Si, or any bond of Si or Ge but Si–O, and nothing tested HfO₂, ZrO₂, a low-k film or any III–V compound but AlN. For Si–Si and Si–H bonds, ωB97M-V's barriers are 4 kJ/mol (5%) off on average against five etch rates of silicon, in baths with no oxidant. In our oxidations by peroxides, ωB97M-V is on average 14 kJ/mol (about 12% of the barrier) above CCSD(T) at 100 highest saddles whose O–O is over 1.7 Å, by up to 49, but on average level with it at 292 shorter ones. So a barrier with a long O–O is probably too high, and its choice between two mechanisms with unlike O–O lengths is unreliable. The products' complex is the lowest oxidised form that was found, which may lie further steps beyond the last saddle. In our own tests, three new searches in place of the one, with an earlier and less thorough way of following them up, moved 102 barriers by 4 kJ/mol (6%) on average, 13 of them by over 10, and by at most 26. Converging and vibrating the structures again in a triple-zeta basis on every atom moved 21 smaller cases' barriers by 1.2 kJ/mol (1.4%) on average, and by at most 4. The forces leave out the grid's response. Adding it, on a finer grid, moved 34 structures' free energies by 0.3 kJ/mol on average (0.4% of a typical barrier), and by at most 3.", "separate_reactants": {"about": "The zero of every level is the cluster alone at 1 mol/L, and the etchant together with its waters at 1 mol/L, each in the continuum. The etchant's waters are arranged as in a further search, for forms with fewer hydrogen bonds, whose softer vibrations lower the free energy. ", "cluster": {"centre": "Si2", "centre's_charge": 0.87, "centre's_neighbours": [{"atoms": "Si2–H5", "group": "H, which leaves", "length_ang": 1.489, "bond_order": 0.91, "charge": -0.18}, {"atoms": "Si2–O1", "group": "OH", "length_ang": 1.669, "bond_order": 0.75, "charge": -0.92, "hydrogen_bonds_accepted": 0, "angle_from_the_leaving_atom": 110}, {"atoms": "Si2–Si3", "group": "SiH₃", "length_ang": 2.346, "bond_order": 0.99, "charge": 0.37, "angle_from_the_leaving_atom": 111}, {"atoms": "Si2–H6", "group": "H", "length_ang": 1.489, "bond_order": 0.9, "charge": -0.18, "angle_from_the_leaving_atom": 107}], "highest_filled_eV": -10.13, "lowest_empty_eV": 0.879}, "etchant_with_its_waters": {"molecules": "HO₂⁻ + 3 H₂O", "highest_filled_eV": -8.871, "imaginary_modes_counted_as_real_per_cm": ["54i"]}}, "mechanism": "oxidation in several steps", "lowest_path_found": [{"point": "the reactants' complex", "molecules": "Si₂H₅O⁻ + H₂O₂ + 3 H₂O", "free_energy_at_25_C_kJ_per_mol": {"ωB97M-V": 5.3, "PBE0-D3(BJ)": -0.4, "r²SCAN-D4": -4.0, "LC-ωPBE-D3(BJ)": 9.1, "CCSD(T)": 5.1, "ωB97M-V in C-PCM": -2.7}, "energy_without_thermal_terms_by_ωB97M-V_kJ_per_mol": -65.0, "centre": "Si2", "centre's_charge": 0.88, "centre's_neighbours": [{"atoms": "Si2–H4", "group": "H, which leaves", "length_ang": 1.499, "bond_order": 0.88, "charge": -0.2}, {"atoms": "Si2–O1", "group": "O", "length_ang": 1.616, "bond_order": 0.89, "charge": -1.03, "hydrogen_bonds_accepted": 3, "angle_from_the_leaving_atom": 113}, {"atoms": "Si2–Si3", "group": "SiH₃", "length_ang": 2.36, "bond_order": 0.94, "charge": 0.3, "angle_from_the_leaving_atom": 107}, {"atoms": "Si2–H11", "group": "H", "length_ang": 1.499, "bond_order": 0.88, "charge": -0.2, "angle_from_the_leaving_atom": 105}]}, {"point": "saddle 1", "what": "Between the two ends of its descents, Si2–O5 forms.", "unstable_mode_per_cm": "69i", "that_mode_mostly_changes": ["Si2–O5"], "free_energy_at_25_C_kJ_per_mol": {"ωB97M-V": 30.0, "PBE0-D3(BJ)": 33.3, "r²SCAN-D4": 27.3, "LC-ωPBE-D3(BJ)": 37.5, "CCSD(T)": 34.2, "ωB97M-V in C-PCM": 24.4}, "energy_without_thermal_terms_by_ωB97M-V_kJ_per_mol": -45.1, "centre": "Si2", "centre's_charge": 0.86, "centre's_neighbours": [{"atoms": "Si2–H4", "group": "H, which leaves", "length_ang": 1.488, "bond_order": 0.88, "charge": -0.19}, {"atoms": "Si2–O1", "group": "OH", "length_ang": 1.685, "bond_order": 0.72, "charge": -0.9, "hydrogen_bonds_accepted": 1, "angle_from_the_leaving_atom": 118}, {"atoms": "Si2–Si3", "group": "SiH₃", "length_ang": 2.343, "bond_order": 0.95, "charge": 0.34, "angle_from_the_leaving_atom": 114}, {"atoms": "Si2–O5", "group": "O(O)", "length_ang": 2.314, "bond_order": 0.18, "charge": -0.53, "hydrogen_bonds_accepted": 2, "angle_from_the_leaving_atom": 77}, {"atoms": "Si2–H11", "group": "H", "length_ang": 1.51, "bond_order": 0.85, "charge": -0.23, "angle_from_the_leaving_atom": 101}]}, {"point": "intermediate 1", "what": "an adduct", "molecules": "Si₂H₇O₃⁻ + 3 H₂O", "free_energy_at_25_C_kJ_per_mol": {"ωB97M-V": 7.3, "PBE0-D3(BJ)": 10.9, "r²SCAN-D4": 7.0, "LC-ωPBE-D3(BJ)": 14.3, "CCSD(T)": 11.5, "ωB97M-V in C-PCM": 0.6}, "energy_without_thermal_terms_by_ωB97M-V_kJ_per_mol": -63.7, "centre": "Si2", "centre's_charge": 0.87, "centre's_neighbours": [{"atoms": "Si2–H4", "group": "H, which leaves", "length_ang": 1.498, "bond_order": 0.86, "charge": -0.21}, {"atoms": "Si2–O1", "group": "OH", "length_ang": 1.803, "bond_order": 0.51, "charge": -0.92, "hydrogen_bonds_accepted": 1, "angle_from_the_leaving_atom": 94}, {"atoms": "Si2–Si3", "group": "SiH₃", "length_ang": 2.358, "bond_order": 0.94, "charge": 0.31, "angle_from_the_leaving_atom": 119}, {"atoms": "Si2–O5", "group": "O(O)", "length_ang": 1.893, "bond_order": 0.43, "charge": -0.54, "hydrogen_bonds_accepted": 1, "angle_from_the_leaving_atom": 81}, {"atoms": "Si2–H11", "group": "H", "length_ang": 1.495, "bond_order": 0.88, "charge": -0.21, "angle_from_the_leaving_atom": 123}]}, {"point": "saddle 2", "what": "Between the two ends of its descents, H4–O5 forms, Si2–H4 breaks, O5–O6 breaks and H16 moves from O1 to O6.", "unstable_mode_per_cm": "639i", "that_mode_mostly_changes": ["H4–O5", "O5–O6"], "free_energy_at_25_C_kJ_per_mol": {"ωB97M-V": 66.2, "PBE0-D3(BJ)": 51.3, "r²SCAN-D4": 17.0, "LC-ωPBE-D3(BJ)": 92.3, "CCSD(T)": 53.8, "ωB97M-V in C-PCM": 57.0}, "energy_without_thermal_terms_by_ωB97M-V_kJ_per_mol": -5.3, "centre": "Si2", "centre's_charge": 1.02, "centre's_neighbours": [{"atoms": "Si2–H4", "group": "H, which leaves", "length_ang": 1.629, "bond_order": 0.53, "charge": -0.18}, {"atoms": "Si2–O1", "group": "OH", "length_ang": 1.726, "bond_order": 0.6, "charge": -0.91, "hydrogen_bonds_accepted": 1, "angle_from_the_leaving_atom": 157}, {"atoms": "Si2–Si3", "group": "SiH₃", "length_ang": 2.36, "bond_order": 0.91, "charge": 0.28, "angle_from_the_leaving_atom": 88}, {"atoms": "Si2–O5", "group": "O(O)", "length_ang": 1.721, "bond_order": 0.61, "charge": -0.57, "hydrogen_bonds_accepted": 1, "angle_from_the_leaving_atom": 62}, {"atoms": "Si2–H11", "group": "H", "length_ang": 1.494, "bond_order": 0.86, "charge": -0.21, "angle_from_the_leaving_atom": 96}], "other_changing_bonds": [{"atoms": "H4–O5", "length_ang": 1.736, "bond_order": 0.21}, {"atoms": "O5–O6", "length_ang": 1.702, "bond_order": 0.71}]}, {"point": "the products' complex", "molecules": "Si₂H₅O₂⁻ + 4 H₂O", "free_energy_at_25_C_kJ_per_mol": {"ωB97M-V": -427.9, "PBE0-D3(BJ)": -427.2, "r²SCAN-D4": -432.5, "LC-ωPBE-D3(BJ)": -423.9, "CCSD(T)": -436.0, "ωB97M-V in C-PCM": -430.7}, "energy_without_thermal_terms_by_ωB97M-V_kJ_per_mol": -513.4, "centre": "Si2", "centre's_charge": 1.23, "centre's_neighbours": [{"atoms": "Si2–H4", "group": "H(O), which leaves", "length_ang": 2.276, "bond_order": 0, "charge": 0.38}, {"atoms": "Si2–O1", "group": "O", "length_ang": 1.602, "bond_order": 0.95, "charge": -1.08, "hydrogen_bonds_accepted": 2}, {"atoms": "Si2–Si3", "group": "SiH₃", "length_ang": 2.371, "bond_order": 0.88, "charge": 0.24}, {"atoms": "Si2–O6", "group": "OH", "length_ang": 1.672, "bond_order": 0.71, "charge": -0.95, "hydrogen_bonds_accepted": 0}, {"atoms": "Si2–H11", "group": "H", "length_ang": 1.498, "bond_order": 0.84, "charge": -0.23}]}], "barrier": {"at_25_C_kJ_per_mol": {"ωB97M-V": 66.2, "PBE0-D3(BJ)": 51.7, "r²SCAN-D4": 31.2, "LC-ωPBE-D3(BJ)": 92.3, "CCSD(T)": 53.8, "ωB97M-V in C-PCM": 59.8}, "range_over_the_methods_kJ_per_mol": 61.1, "that_range_as_percent_of_ωB97M-V's_barrier": 92, "by_ωB97M-V_it_runs": "from the separate reactants to saddle 2", "its_parts_by_ωB97M-V_kJ_per_mol": {"energy_in_a_vacuum": -83.6, "the_continuum": 78.3, "zero_point_energy": 11.5, "thermal_enthalpy": -5.5, "minus_T_times_entropy": 65.5}, "the_same_rise_by_the_structures'_B3LYP-D4_kJ_per_mol": 61.1}, "rates": [{"celsius": 25, "barrier_by_ωB97M-V_kJ_per_mol": 66.2, "log10_of_the_rate_per_second_with_1_mol_per_L_of_etchant": {"ωB97M-V": 1.2, "PBE0-D3(BJ)": 3.7, "r²SCAN-D4": 7.3, "LC-ωPBE-D3(BJ)": -3.4, "CCSD(T)": 3.4, "ωB97M-V in C-PCM": 2.3}, "log10_of_the_dilute_rate_constant_from_the_separate_reactants_by_ωB97M-V_L_per_mol_s": 1.2}, {"celsius": 80, "barrier_by_ωB97M-V_kJ_per_mol": 77.6, "log10_of_the_rate_per_second_with_1_mol_per_L_of_etchant": {"ωB97M-V": 1.4, "PBE0-D3(BJ)": 3.6, "r²SCAN-D4": 7.2, "LC-ωPBE-D3(BJ)": -2.5, "CCSD(T)": 3.2, "ωB97M-V in C-PCM": 2.7}}], "net_reaction": {"about": "That bond's reaction with the neutral reagent, between separate molecules in the continuum with no explicit water, each at 1 mol/L but for water, which is pure. The path's own products may differ from these, as by taking up water. Against eight measured equilibria, ωB97M-V's net reactions are 28 kJ/mol (109%) too favourable for the four in which HF replaces a borate's OH, and 6 (47%) off on average for the rest.", "smiles": "OO + O[SiH2][SiH3] >> O + O[SiH](O)[SiH3]", "free_energy_at_25_C_kJ_per_mol": {"ωB97M-V": -435.9, "PBE0-D3(BJ)": -428.8, "r²SCAN-D4": -431.9, "LC-ωPBE-D3(BJ)": -436.2, "CCSD(T)": -447.4, "ωB97M-V in C-PCM": -433.5}, "energy_without_thermal_terms_by_ωB97M-V_kJ_per_mol": -453.8}, "starts_in_the_search": 8592, "series": ["Si(SiH₃)–H, with H or OH on the centre, in which what changes is the number of OH groups on the centre", "SiH(SiH₃)(OH)–H with each etchant"], "structures_ang": {"the separate cluster": ["O 1.200 1.192 0.939", "Si -0.329 0.684 0.506", "Si -0.036 -1.177 -0.893", "H 1.281 1.957 1.530", "H -1.120 0.325 1.715", "H -1.060 1.772 -0.199", "H 0.677 -2.265 -0.173", "H -1.366 -1.682 -1.326", "H 0.752 -0.807 -2.098"], "the reactants' complex": ["O -0.642 0.216 0.351", "Si -2.169 -0.272 0.144", "Si -2.286 -2.363 -0.945", "H -2.909 -0.412 1.440", "O 0.317 2.476 -0.486", "O 1.447 2.697 0.389", "O 0.469 1.111 2.618", "O 1.388 -1.178 -0.508", "O 3.162 0.865 -0.564", "H -0.085 1.603 -0.145", "H -2.979 0.694 -0.667", "H -1.681 -2.313 -2.307", "H -1.562 -3.421 -0.184", "H -3.696 -2.822 -1.106", "H 2.135 2.075 0.018", "H -0.022 0.680 1.867", "H 0.962 1.802 2.136", "H 0.581 -0.680 -0.156", "H 1.597 -1.838 0.170", "H 3.408 1.010 -1.491", "H 2.563 0.070 -0.575"], "saddle 1": ["O -1.266 0.454 -1.588", "Si -0.734 -1.040 -1.017", "Si -1.698 -1.803 0.977", "H 0.709 -1.375 -1.163", "O 0.292 0.311 0.557", "O -0.450 1.550 0.773", "O 0.899 1.582 -3.112", "O 1.446 -0.256 2.889", "O 2.389 1.248 -0.768", "H -1.155 1.150 -0.906", "H -1.339 -1.885 -2.113", "H -2.259 -0.657 1.750", "H -0.688 -2.473 1.842", "H -2.815 -2.777 0.792", "H -1.091 1.310 1.466", "H 1.505 1.529 -2.338", "H 0.064 1.219 -2.755", "H 0.996 -0.062 2.016", "H 0.943 -0.994 3.263", "H 2.638 2.075 -0.330", "H 1.613 0.895 -0.235"], "intermediate 1": ["O -0.104 -1.057 1.752", "Si -0.487 -0.656 0.036", "Si -2.416 -2.010 -0.050", "H 0.809 -1.192 -0.489", "O -0.656 -0.110 -1.768", "O -1.886 0.635 -1.981", "O 1.886 0.578 2.509", "O 2.720 2.081 0.278", "O 1.322 1.679 -2.138", "H 0.156 -1.980 1.895", "H -0.689 0.770 0.436", "H -3.548 -1.403 0.714", "H -2.936 -2.304 -1.416", "H -2.166 -3.333 0.600", "H -1.746 1.449 -1.462", "H 1.138 -0.042 2.280", "H 1.514 1.187 3.164", "H 2.183 1.875 -0.519", "H 2.364 1.523 1.004", "H 1.938 1.314 -2.791", "H 0.603 0.995 -2.054"], "saddle 2": ["O -1.602 -0.674 -0.251", "Si -0.329 -0.866 -1.400", "Si -0.345 1.328 -2.271", "H 1.201 -1.009 -1.940", "O 0.828 -1.580 -0.344", "O 0.206 -2.054 1.167", "O 2.572 0.384 0.767", "O -1.644 1.470 1.469", "O 0.532 0.198 2.722", "H -1.666 0.760 0.779", "H -0.916 -1.837 -2.370", "H -1.656 2.043 -2.260", "H 0.613 2.194 -1.523", "H 0.126 1.303 -3.688", "H 0.727 -2.867 1.276", "H -1.533 -1.340 0.459", "H 1.976 0.505 1.537", "H -1.421 2.283 0.990", "H -0.205 0.738 2.359", "H 2.102 -0.311 0.262", "H 0.432 -0.667 2.257"], "the products' complex": ["O -0.856 -0.083 1.478", "Si -1.689 0.599 0.291", "Si -1.979 -0.896 -1.526", "H -0.008 1.960 -0.417", "O 1.753 1.793 -0.307", "O -0.993 1.994 -0.312", "O 2.126 -0.798 -1.251", "O 0.810 -1.978 0.813", "O 1.294 1.156 2.361", "H 0.433 0.712 2.078", "H -3.046 1.068 0.715", "H -0.721 -1.103 -2.301", "H -2.438 -2.249 -1.092", "H -2.996 -0.399 -2.501", "H 1.722 1.638 0.667", "H 1.571 -0.901 -2.038", "H 1.930 0.899 -0.685", "H 0.127 -1.276 1.079", "H 0.298 -2.767 0.585", "H 1.636 -1.283 -0.535", "H 1.026 1.916 2.898"]}, "run_times": ["search by a learned potential (OrbMol-v2) plus a model of solvation, 2 runs (12 to 21 atoms): 329 to 1,274 s each on 16 vCPUs (AMD EPYC, Intel Xeon).", "convergence of saddles, with the descents to their ends, by B3LYP-D4 in C-PCM water, in PySCF, 2 runs (21 atoms): 444 to 555 s each on 8 vCPUs (AMD EPYC).", "relaxation of the lowest candidates by B3LYP-D4 in C-PCM water, in PySCF, 3 runs (21 atoms): 205 to 315 s each on 8 vCPUs (AMD EPYC).", "vibrations by B3LYP-D4 in C-PCM water, in PySCF, 5 runs (21 atoms): 302 to 728 s each on 16 vCPUs (AMD EPYC, Intel Xeon).", "search by a learned potential (OrbMol-v2) plus a model of solvation, 4 runs (3 to 10 atoms): 10 to 215 s each on 4 vCPUs (AMD EPYC).", "relaxation of the lowest candidates by B3LYP-D4 in C-PCM water, in PySCF, 5 runs (3 to 12 atoms): 17 to 139 s each on 4 vCPUs (AMD EPYC).", "vibrations by B3LYP-D4 in C-PCM water, in PySCF, 5 runs (3 to 12 atoms): 7 to 170 s each on 4 vCPUs (AMD EPYC).", "def2-TZVPD single points in PySCF, in four functionals in SMD water, and in ωB97M-V also in C-PCM and a vacuum, 10 runs (3 to 21 atoms): 18 to 546 s each on 4 vCPUs (AMD EPYC, Intel Xeon)."]}